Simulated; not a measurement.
{"formula": "LaCu0.375Al0.625O3", "space_group": "R-3c", "property": "random alloy", "of": {"alloy": "LaCu1-xAlxO3", "x": 0.625}, "method": {"name": "r²SCAN on a special quasirandom cell of 80 atoms, at 0 K and without the entropy of mixing; the gap is HSE06's without spin–orbit coupling, from that cell's highest filled level to its lowest empty one", "program": "The DFT code, and icet 4.0 for the arrangement", "known_error": "In our tests on nine magnetic oxides of copper, HSE06's gap was always wider than the measured one, by 1.4 eV on average."}, "notes": ["The gap is that of one small arrangement, whose outermost levels may lie on a few atoms, so it can differ in a larger cell.", "Without a U, r²SCAN's gap in a compound with moments on an open d shell can be several times too narrow, or missing.", "HSE06 can hold up the moments of an open d shell, and open a false gap in a compound that is really a metal, or make a real gap far too wide.", "r²SCAN can choose the wrong magnetic order for an end member, or give one to a crystal that really has none.", "The distances are means over each shared site's 6 nearest atoms.", "The formation energy is relative to double hcp La, fcc Al, fcc Cu and O₂ molecules."], "values": {"band_gap_eV": 2.15, "mixing_energy_meV_per_atom": 23.9, "interaction_parameter_eV_per_shared_site": 0.509, "formation_energy_eV_per_atom": -3.087, "net_spin_moment_μB_per_atom": 0.0, "mean_sizes_of_spin_moments_in_atomic_spheres_μB": {"Cu": 0.89, "O": 0.05}, "density_g_per_cm3": 6.77, "volume_Å3_per_atom": 11.16, "volume_above_vegards_law_percent": 0.4, "mean_nearest_neighbour_distances_Å": {"Cu–O": 1.96, "Al–O": 1.91}}, "structure": {"cell": {"a": 5.42, "c": 13.162}, "sites": [["La", "6a", 0, 0, 0.25], [{"Cu": 0.375, "Al": 0.625}, "6b", 0, 0, 0], ["O", "18e", 0.458, 0, 0.25]], "relaxed_in": "r²SCAN", "starting_structure": "one between the relaxed LaCuO3 and LaAlO3, both begun in the structure of LaCuO3, which is a measured one from the Crystallography Open Database"}, "ground_state": {"method": "r²SCAN", "program": "dft", "energy_above_hull_meV_per_atom": 24}, "notes_on_the_results": {"notes": ["The cell's spins were started in the antiferromagnetic order that was found for LaCuO3. No other start was tried, so a lower state may exist, and a real alloy's spins may be disordered. The mixing energy is taken from each end member's own lowest state, which for LaAlO3 has no moments.", "The structure is the supercell's average, in LaCuO3's symmetry, and the atoms lie up to 0.09 Å from its sites. A learned potential took the relaxation's first steps, and DFT finished it."]}, "run_times": {"this_property": ["r²SCAN single point, 9 runs: from 8 s (10 atoms, 108 k-points, spin-polarised) to 42 s (20 atoms, 108 k-points, spin-polarised, light settings) on 4 vCPUs (AMD EPYC), summing to 2.2 min.", "r²SCAN single point, 3 runs (20 atoms, 108 k-points, spin-polarised, light settings): 10 to 15 s each on 16 vCPUs (AMD EPYC), summing to 36 s.", "r²SCAN relaxation, 4 runs (10 atoms): from 6 s (196 k-points, spin-polarised, 5 steps) to 10 s (7×7×7 k-mesh, spin-polarised, 5 steps) on 16 vCPUs (AMD EPYC), summing to 30 s.", "r²SCAN single point with band energies, 2 runs (10 atoms, 7×7×7 k-mesh, spin-polarised): 7 s (bands at 25 k-points) and 9 s (bands at 177 k-points) on 16 vCPUs (AMD EPYC).", "The learned potential PET-MAD, first guess at the structure, which DFT may not use (10 atoms): 9 s on 4 vCPUs (AMD EPYC).", "r²SCAN single point, 3 runs (10 atoms): from 4 s (108 k-points, spin-polarised) to 13 s (7×7×7 k-mesh) on 4 vCPUs (Intel Xeon), summing to 21 s.", "r²SCAN single point (80 atoms, 48 k-points, spin-polarised): 7.7 min on 16 vCPUs (Intel Xeon).", "r²SCAN relaxation, 2 runs (10 atoms): 17 s (4×4×4 k-mesh, 5 steps) and 21 s (108 k-points, 7 steps) on 4 vCPUs (Intel Xeon).", "r²SCAN relaxation (80 atoms, 3×3×3 k-mesh, spin-polarised, 5 steps): 5.7 min on 16 vCPUs (Intel Xeon).", "r²SCAN single point with band energies, 2 runs (10 atoms, 108 k-points): 10 s (bands at 8 k-points) and 17 s (bands at 66 k-points) on 4 vCPUs (Intel Xeon).", "r²SCAN single point with band energies, 2 runs (80 atoms, 48 k-points, spin-polarised): 9.2 min (bands at 53 k-points) and 18 min (bands at 120 k-points) on 16 vCPUs (Intel Xeon).", "The learned potential PET-OMat, relaxations of the shaken end members, with the choice of their supercell (80 atoms): 74 s on 4 vCPUs (AMD EPYC).", "icet and the learned potential PET-OMat, search for a special quasirandom structure, and its relaxation to start DFT from (80 atoms): 2.7 min on 4 vCPUs (AMD EPYC).", "HSE06 single point with band energies (80 atoms, 8 k-points, bands at 2 k-points, spin-polarised): 6.6 min on 32 vCPUs (Intel Xeon).", "Together these used 15 vCPU-hours.", "Its runs, timed or not, include those on its pure end members."]}}